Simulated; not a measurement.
{"material": "amorphous Si₇₃Ba₂₁Y₆ oxynitride with 60% N", "nominal_atomic_percent": {"Ba": 8.92, "N": 34.51, "O": 23.01, "Si": 31.01, "Y": 2.55}, "how_its_cells_were_made": "The learned potential PET-MAD-S 1.6 cooled 6 melts of about 100 atoms (starting temperature 3900 to 4300 K) at 85 to 94 K/ps, with its pressure corrected to DFT's, to 45% of their starting temperature, and then to 300 K in a few ps. VASP, in r²SCAN+rVV10 without spin, then relaxed each glass's atoms and volume at 0 K. Springs kept the hot anions from pairing. So fast a quench leaves more disorder than a real glass has, and the composition may really crystallise or unmix.", "cell": "Number 6 of 6. One cell's values scatter about the glass's.", "atoms_in_the_cell": {"Ba": 9, "N": 34, "O": 23, "Si": 31, "Y": 2}, "structure": {"method": "A learned potential's quench, last relaxed in r²SCAN+rVV10 by our DFT code.", "cubic_cell_side_angstrom": 11.187, "positions_angstrom": {"Ba": [[11.17, 1.72, 9.01], [5.01, 5.29, 0.5], [1.97, 7.32, 10.47], [9.05, 5.39, 1.47], [3.83, 10.38, 2.59], [9.34, 3.88, 5.28], [10.27, 1.48, 2.06], [1.68, 2.29, 5.57], [7.34, 10.23, 0.59]], "N": [[3.68, 1.36, 0.99], [8.13, 10.48, 4.62], [2.0, 8.15, 1.64], [4.92, 6.12, 5.8], [3.24, 7.45, 4.2], [0.12, 8.67, 8.97], [6.19, 8.21, 4.24], [6.64, 3.92, 9.62], [0.76, 6.84, 4.2], [4.32, 8.76, 6.39], [3.8, 6.66, 8.46], [8.26, 1.24, 6.09], [1.34, 11.03, 1.32], [6.65, 6.05, 7.83], [1.29, 11.01, 7.79], [5.52, 0.12, 10.24], [1.04, 9.49, 3.47], [6.04, 2.09, 7.52], [2.72, 0.53, 10.03], [10.64, 9.09, 0.69], [8.14, 8.22, 7.67], [4.2, 11.06, 7.75], [0.95, 2.29, 0.18], [9.34, 8.21, 5.0], [4.31, 4.0, 7.47], [5.63, 8.78, 8.83], [10.99, 0.32, 4.98], [7.2, 10.86, 8.06], [2.81, 3.85, 1.51], [9.83, 10.42, 7.24], [5.62, 3.21, 1.97], [2.25, 5.6, 6.42], [0.69, 8.96, 6.09], [10.38, 6.56, 6.62]], "O": [[8.5, 2.02, 8.77], [9.01, 3.05, 0.0], [1.4, 4.72, 10.07], [4.42, 2.66, 9.86], [7.83, 6.31, 5.61], [7.33, 6.78, 10.01], [0.52, 3.24, 3.46], [8.93, 4.71, 9.16], [0.61, 4.84, 1.43], [2.48, 4.86, 3.86], [8.99, 9.78, 9.76], [0.03, 3.46, 7.16], [7.58, 1.12, 1.83], [2.73, 10.78, 5.26], [3.68, 2.25, 3.67], [5.49, 8.61, 1.57], [5.44, 11.17, 5.35], [6.66, 6.24, 2.11], [2.98, 9.14, 8.91], [7.99, 8.48, 2.59], [8.31, 3.42, 2.89], [6.79, 4.11, 5.7], [6.57, 1.77, 4.08]], "Si": [[4.72, 7.68, 5.09], [1.01, 10.26, 4.98], [1.56, 4.2, 2.69], [8.54, 9.82, 8.13], [5.31, 3.17, 8.58], [7.02, 2.46, 2.54], [1.48, 3.87, 0.28], [6.43, 7.76, 2.54], [10.98, 7.65, 5.38], [6.82, 7.6, 8.58], [8.87, 7.29, 6.4], [7.02, 0.51, 5.01], [10.42, 9.14, 10.27], [2.71, 10.78, 8.64], [4.28, 1.16, 10.55], [0.86, 9.48, 1.65], [1.82, 7.96, 3.3], [4.03, 2.66, 2.11], [2.02, 0.99, 0.38], [9.49, 11.16, 5.69], [3.8, 5.58, 7.17], [7.96, 8.84, 4.2], [7.41, 5.35, 9.13], [8.26, 3.25, 9.83], [0.25, 9.7, 7.59], [5.64, 10.58, 8.75], [7.49, 1.33, 7.64], [4.12, 8.25, 8.09], [6.48, 5.6, 6.19], [4.14, 10.45, 6.16], [2.22, 6.13, 4.85]], "Y": [[5.09, 2.9, 5.5], [0.58, 5.3, 7.91]]}}, "density": {"method": "The volume that VASP's r²SCAN+rVV10 gave after the learned potential's quench.", "known_error": "It was 4% from the measured density (root mean square) in 45 oxide glasses and dense films.", "g_per_cm3": 3.71}, "thermal_conductivity": {"method": "Calculated by the harmonic theory of Allen and Feldman, in r²SCAN+rVV10 without spin, by our plane-wave PAW DFT code. That relaxed the cell's atoms again at its volume, to 0.003 eV/Å, and found its force constants by perturbation theory, at 500 eV and Γ. They were interpolated to 4×4×4 wavevectors, with the long-ranged forces of the Born charges. A mode's diffusivity sums its couplings to the others by the heat flux, and we gave that sum's delta function a Gaussian's standard deviation of 1.5 meV, which is four spacings of the lower half of the modes. The modes have Bose–Einstein statistics, and the structure is frozen at every temperature. Anharmonicity, the long free paths of sound waves, any electrons' heat and a film's interfaces are left out.", "known_error": "It usually reads low, and it failed its check on films. For about 55 bulk oxide glasses at room temperature, it gave a median 0.8 of the measured value, and 0.65 to 1.1 for eight in ten. About a quarter of those were measured as diffusivities, which we multiplied by our own heat capacities. For 19 oxide and nitride films the median was 0.8 too, but that range was 0.5 to 1.6, and it predicted the changes between one laboratory's films no better than assuming none. In–Zn and In–Ga–Zn oxides read 0.45 to 0.75, and no oxide of Hf or Zr could be checked. Other temperatures are nearly unchecked, and the cold values can be much lower still, as Si₃N₄'s was at 100 K.", "at_300_k_w_per_m_k": 0.722, "along_x_y_and_z_at_300_k_w_per_m_k": [0.759, 0.748, 0.658], "by_temperature_w_per_m_k": {"100 K": 0.332, "150 K": 0.476, "200 K": 0.583, "250 K": 0.662, "300 K": 0.722, "400 K": 0.804, "500 K": 0.854, "600 K": 0.887}}, "dielectric_response": {"method": "Perturbation theory in r²SCAN+rVV10 by our DFT code, on a shifted 2×2×2 mesh, with the ions' part from the harmonic modes at Γ. One soft mode can dominate that part in a cell.", "known_error": "These weren't themselves checked against measurements. In 356 oxide cells both constants were a median 2% above those of a method in VASP, whose static constant erred by about 25% against measured oxides. That one was 1.6 to 1.8 times too high for five of nine films with much La or Zr, and only 0.4 to 0.6 of the four highest measured constants, those of Nb₂O₅, SrTa₂O₆, LaLuO₃ and a bismuth borate.", "electronic_dielectric_constant": 3.51, "static_dielectric_constant": 9.26, "mean_born_charges_e": {"Ba": 2.71, "N": -2.34, "O": -2.03, "Si": 3.06, "Y": 3.66}}, "run_times": ["r²SCAN+rVV10 relaxation, perturbation theory with a field and Allen–Feldman sums in our DFT code (99 atoms): 342 s on 16 vCPUs (AMD EPYC)."]}